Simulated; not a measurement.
{"capacitor": "A film of polar (Pca2₁) Hf₀.₅Zr₀.₅O₂ (001), 8 cation planes thick, at the polar bulk's lattice, between Ta(001) electrodes", "model": "It's a periodic stack at 0 K, which starts as one domain with abrupt, coherent interfaces, though the search may move their outermost anions. One slab of the electrode joins the film's top to the next image's bottom, which shorts the capacitor. The cell's area is 52.8 Å², each plane has 4 of the film's cations, and the electrodes are strained onto it. The alloy is one ordered arrangement, with the same composition in every layer, so its gap can differ from a random alloy's. Unless a change is named, the film starts stoichiometric, with each face ending in half of a plane of O, one for each outermost cation. Polarisation is counted from the cubic fluorite's, with every O kept between its two planes of cations.", "method": "Plane-wave PAW DFT in VASP 6.6.1 at 520 eV, with 4 irreducible k-points, Gaussian smearing of 0.15 eV and no spin. For each face the learned potential PET-MAD proposed structures, from a basin-hopping search of the registry and the outermost atoms' places, at one orientation of the electrode. Where it found several low ones, they were ranked by three DFT steps each, in a film of 6 cation planes whose middle was held as in the bulk. The whole stack's atoms and its third cell vector were then relaxed in r²SCAN+rVV10, with PET-MAD proposing the steps. Every other method is a single point on that structure. A barrier is the distance from the Fermi level to the film's band edge, extrapolated to its outermost cations along the straight line of the electrostatic potential at its middle's atoms, whose slope is the field. In a polar (001) fluorite that line is fitted with a tail from each face, which falls to 31% a plane, so its field is the one that the middle would have without the faces' distortions. r²SCAN+rVV10's edges are those of a crystal that repeats the film's middle, on a Γ-centred mesh and without spin–orbit coupling. Each other method's edges are those, moved by its difference from r²SCAN+rVV10 in the bulk. r²SCAN+rVV10, PBEsol, LDA and RPBE, whose gaps are too small, are each self-consistent in the whole stack, as is TASK, whose gap is wider. The values with HSE06's edges keep r²SCAN+rVV10's potential and Fermi level in the stack. The polarisation is the Berry phase of the crystal that repeats the middle, and the displacement field adds the electrons' response to the film's field, by PBEsol's optical permittivity. A layer's offset is null where it lacks a fifth or more of the bulk's anions. A contact is a pair within 1.2 times the sum of its covalent radii, and isn't a bond where anions lie between two metals.", "known_errors": "These ideal interfaces miss our marks against measured ones, which are rough, oxidised and full of defects. Our 52 barriers with HSE06's edges are a mean of 0.6 eV (28%) off, counting three that we couldn't calculate as wholly wrong, and their changes between electrodes 0.47 eV (94%), with 71% of signs right. In GaN the Fermi level always came out too near the valence band, by up to 1.2 eV. In our own tests, HSE06 in the whole stack differed from its edges alone by a mean of 0.15 eV, and by up to 0.7 (25%). An electrode twice as thick moved two stacks' barriers by up to 0.07 eV (3%), and Quantum ESPRESSO matched VASP's PBEsol barriers to a mean of 0.01 eV (under 1%). The barriers' changes on switching also miss our mark. Eight are a mean of 0.7 eV (130%) from measured ones, which is worse than guessing no change. SrRuO₃'s screening length on BaTiO₃ is 2.1 and 3.4 times two measured ones. An electrode twice as thick moved two stacks' changes by 0.05 eV (14 and 10%). Faces of nearly the same energy can have very different barriers, and the search can miss a lower one. Between HfO₂, Hf₀.₅Zr₀.₅O₂ and ZrO₂ on one electrode, beyond the usual shift between those films, 30% of the barriers differed by over 0.25 eV (14% of their mean), and the worst by 2.5 eV, which can reverse the change on switching. So such a difference may come from the face that was found, and not from the film or electrode.", "numerical_checks": "The relaxation took 6 DFT points, and left a largest force of 0.028 eV/Å. With the faces' tails fitted, r²SCAN+rVV10's voltage across the film, as the top's barrier less the bottom's, is -0.31 V, where a plain line gives -0.35. A single point with spin, repeated with a tighter tolerance as it hadn't settled, kept some moments, but changed the energy by under 0.005 eV a cell, which is too little to tell whether the stack is magnetic. A finer k-mesh moves PBEsol's barriers by up to 0.009 eV (0.2% of its gap), and the voltage across the film from -0.269 to -0.255 V (by 5%).", "the_film's_bulk": {"lattice": "stress-free", "atoms_in_its_cell": 12, "that_cell's_r²SCAN+rVV10_edges_A": [5.245, 5.035, 5.057], "angles_deg": [90.0, 90.0, 90.0], "gaps_eV": {"r²SCAN+rVV10": 4.59, "PBEsol": 4.03, "LDA": 3.97, "RPBE": 4.14, "TASK": 5.33, "HSE06": 5.75}, "the_polar_phase's_r²SCAN+rVV10_polarisation_across_the_film_uC_per_cm2": 54.7, "its_PBEsol_optical_permittivity": 5.22}, "the_electrodes": {"crystal": "bcc Ta", "face": "Ta(001)", "r²SCAN+rVV10_bulk_a_b_c_A": [3.295, 3.295, 3.295], "principal_strains_to_fit_the_film_percent": [0.7, -3.3], "atomic_planes": 6, "atoms_in_its_first_plane": {"Ta": 5}}, "on_switching": {"about": "The downward state is the upward one inverted. Each polarity has its own lowest interfaces, so these include any change in their bonding or registry, which a real electrode may not follow. The effective screening length is ε₀ times the barrier's change over the displacement field's, and is negative where that bonding outweighs the imperfect screening.", "either_electrode": {"electron_barrier_with_the_polarisation_pointing_away_less_towards_it_eV": {"r²SCAN+rVV10": 0.31, "PBEsol": 0.27, "LDA": 0.25, "RPBE": 0.26, "TASK": 0.35, "the_methods_agree_in_sign": "yes", "PBEsol_on_a_finer_k-mesh": 0.25}, "r²SCAN+rVV10_effective_screening_length_A": 0.027}}, "polarised_upwards": {"outcome": "It stays polar, with 95% of the bulk's polarisation across its middle.", "between_the_outermost_cation_planes_A": 17.7, "barriers_at_the_bottom_and_top_eV": {"HSE06's edges on r²SCAN+rVV10's line-up": {"for_electrons": [1.77, 1.47], "for_holes": [3.98, 4.29]}, "r²SCAN+rVV10": {"for_electrons": [1.35, 1.04], "for_holes": [3.25, 3.56]}, "PBEsol": {"for_electrons": [1.13, 0.86], "for_holes": [2.9, 3.17]}, "LDA": {"for_electrons": [1.08, 0.82], "for_holes": [2.9, 3.15]}, "RPBE": {"for_electrons": [1.17, 0.92], "for_holes": [2.97, 3.23]}, "TASK": {"for_electrons": [1.64, 1.29], "for_holes": [3.69, 4.04]}, "PBEsol_on_a_finer_k-mesh": {"for_electrons": [1.12, 0.87], "for_holes": [2.91, 3.16]}}, "upward_field_in_the_film_MV_per_cm": {"r²SCAN+rVV10": -1.7, "PBEsol": -1.5, "LDA": -1.4, "RPBE": -1.4, "TASK": -2.0}, "r²SCAN+rVV10_in_the_middle": {"upward_polarisation_of_its_structure_at_no_field_uC_per_cm2": 51.9, "upward_displacement_field_uC_per_cm2": 51.1, "strain_across_the_film_percent": 0.1}, "r²SCAN+rVV10_cation_planes_from_the_bottom": {"height_A": [0.0, 2.5, 5.04, 7.57, 10.1, 12.63, 15.16, 17.7], "cations'_offset_above_their_layer's_anions_A": [null, 0.26, 0.28, 0.28, 0.28, 0.28, 0.27, null], "that_offset_in_the_bulk_A": [0.29, 0.29, 0.29, 0.29, 0.29, 0.29, 0.29, 0.29], "states_at_the_Fermi_level_per_eV_and_cation": [0.16, 0.01, 0.00071, 6.3e-05, 9.3e-05, 0.00099, 0.015, 0.27], "cations'_mean_Bader_charge_e": [2.41, 2.67, 2.67, 2.67, 2.67, 2.67, 2.66, 2.13]}, "r²SCAN+rVV10_interfaces": {"bottom": {"outermost_cations_to_the_electrode's_first_plane_A": 2.77, "that_plane's_buckling_A": 0.18, "outermost_non-metals'_heights_beyond_those_cations_A": {"O": [1.25, 1.26, 1.35, 1.36]}, "contacts_from_the_film_to_the_electrode": [{"pair": "O–Ta", "per_nm2": 15.1, "shortest_and_mean_A": [2.06, 2.15]}, {"pair": "Zr–Ta", "per_nm2": 11.4, "shortest_and_mean_A": [2.88, 3.49]}, {"pair": "Hf–Ta", "per_nm2": 11.4, "shortest_and_mean_A": [3.04, 3.6]}], "Bader_charge_of_the_electrode's_nearer_half_e_per_nm2": 4.02, "outermost_non-metals'_mean_Bader_charges_e": {"O": -1.35}, "search": "PET-MAD relaxed 192 structures, and DFT tried 4. In J/m² over the chosen one they had 0.00, 0.11, 0.12, 0.23 in r²SCAN+rVV10, roughly, and 0.00, 0.08, 0.18, 0.21 on PET-MAD."}, "top": {"outermost_cations_to_the_electrode's_first_plane_A": 2.51, "that_plane's_buckling_A": 0.4, "outermost_non-metals'_heights_beyond_those_cations_A": {"O": [0.64, 0.83, 0.86, 1.07]}, "contacts_from_the_film_to_the_electrode": [{"pair": "O–Ta", "per_nm2": 13.3, "shortest_and_mean_A": [2.05, 2.18]}, {"pair": "Zr–Ta", "per_nm2": 17.0, "shortest_and_mean_A": [2.9, 3.51]}, {"pair": "Hf–Ta", "per_nm2": 15.1, "shortest_and_mean_A": [2.98, 3.53]}], "the_film_is_reconstructed_here": "Its atoms under the outermost cations lie up to 0.5 Å from the bulk's sites.", "Bader_charge_of_the_electrode's_nearer_half_e_per_nm2": 2.54, "outermost_non-metals'_mean_Bader_charges_e": {"O": -1.37}, "search": "PET-MAD relaxed 192 structures, and DFT tried 4. In J/m² over the chosen one they had 0.14, 0.07, 0.09, 0.00 in r²SCAN+rVV10, roughly, and -0.07, -0.04, -0.01, 0.00 on PET-MAD."}}, "r²SCAN+rVV10_structure": {"formula": "O64Zr16Hf16Ta30", "cell_A": [[5.247, 5.035, 0.0], [-5.244, 5.035, 0.0], [-0.907, 2.367, 31.385]], "only_these_atoms_are_printed": "those from 0.7 Å inside the outermost cations' planes to 3.7 Å outside", "atoms_x_y_z_A": "Ta 0.69 2.01 -2.83; Ta -0.40 8.96 -2.83; Ta -2.84 2.93 -2.79; Ta -1.85 5.75 -2.78; Ta 1.98 4.86 -2.65; O -1.81 4.18 -1.36; O 0.88 3.54 -1.35; O 0.88 8.59 -1.26; O 3.46 4.13 -1.25; Zr 2.45 2.61 -0.05; Hf -0.22 4.90 -0.04; Hf 5.09 4.94 0.03; Zr 2.39 7.65 0.07; Hf 0.02 2.60 17.40; Zr 2.78 4.76 17.70; Hf 0.18 7.61 17.80; Zr -2.77 4.97 17.88; O -1.20 6.22 18.34; O 0.64 0.98 18.53; O 1.82 6.44 18.56; O 1.22 3.65 18.77; Ta -2.62 2.87 19.98; Ta -0.25 9.56 20.01; Ta 0.75 2.29 20.32; Ta 1.61 5.11 20.33; Ta -1.35 6.31 20.38"}}, "run_times": ["r²SCAN+rVV10 relaxation of the film's bulk crystal in VASP (12 atoms): 974 s on 32 vCPUs (AMD EPYC).", "r²SCAN+rVV10, PBEsol, LDA, RPBE, TASK band edges of the film's bulk crystal in VASP (12 atoms): 110 s on 32 vCPUs (AMD EPYC).", "HSE06 band edges of the film's bulk crystal in VASP (12 atoms): 2,856 s on 32 vCPUs (AMD EPYC).", "r²SCAN+rVV10 Berry phases and PBEsol optical permittivity of the film's bulk crystal in VASP (12 atoms): 1,084 s on 32 vCPUs (AMD EPYC).", "r²SCAN+rVV10 relaxation of an electrode's bulk crystal in VASP (2 atoms): 173 s on 16 vCPUs (AMD EPYC).", "search for an interface's structure with the learned potential PET-MAD, 2 runs (78 atoms): 399 to 473 s each on 32 vCPUs (AMD EPYC).", "first relaxation of a capacitor with the learned potential PET-MAD, 8 runs (102 to 126 atoms): 12 to 39 s each on 8 vCPUs (AMD EPYC, Intel Xeon).", "r²SCAN+rVV10 relaxation of a capacitor in VASP, with steps from PET-MAD, 8 runs (102 to 126 atoms): 1,423 to 4,144 s each on 32 vCPUs (AMD EPYC, Intel Xeon).", "r²SCAN+rVV10 single point of a capacitor in VASP, with Bader charges by critic2 (126 atoms): 798 s on 32 vCPUs (AMD EPYC).", "PBEsol, LDA, RPBE single points of a capacitor in VASP (126 atoms): 1,678 s on 32 vCPUs (AMD EPYC).", "PBEsol single point of a capacitor in VASP (126 atoms): 940 s on 32 vCPUs (AMD EPYC).", "r²SCAN+rVV10 single point of a capacitor with spin in VASP (126 atoms): 2,799 s on 32 vCPUs (AMD EPYC).", "tighter r²SCAN+rVV10 single point of a capacitor with spin in VASP (126 atoms): 4,025 s on 32 vCPUs (AMD EPYC).", "TASK single point of a capacitor in VASP (126 atoms): 978 s on 32 vCPUs (AMD EPYC).", "r²SCAN+rVV10 band edges and Berry phase of a crystal that repeats the film's middle in VASP (12 atoms): 92 s on 32 vCPUs (AMD EPYC)."]}